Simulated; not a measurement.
{"series": "CH2CCH* → CH2C* + CH*, on the clean faces of conductors", "what_changes": "the face", "about": "These values are gathered from the members' own records, and the series may have further members that aren't given here. A pair of members is compared in the methods that have both. The methods disagree on it if two put it in opposite orders, each by more than any stated margin, and it's otherwise too close to tell if one is within that margin. Signs are counted likewise. A percentage is null where the mean size is within the margin. Agreement between methods doesn't show that they're right.", "quantities": [{"quantity": "the reaction's energy, in eV", "methods_and_checks": ["Plane-wave PAW DFT. rev-vdW-DF2 made the structures and vibrations, from starts that learned potentials proposed, and r²SCAN+rVV10, optB88-vdW and RPBE are single points on those structures. optB88-vdW is close kin to rev-vdW-DF2, so their agreement shows little, and RPBE has no dispersion, so it binds large fragments too weakly. A star marks what is adsorbed. Each fragment is alone in its cell on a clean face, where a film that grows is crowded and rough. Energies are electronic, with no zero-point energy unless they say so. Against 9 binding energies of H, O and small molecules on Ru, Rh and Ir, derived from measurements, the mean absolute error was 0.33 eV (29% of the mean size) in rev-vdW-DF2, 0.49 (43%) in r²SCAN+rVV10, 0.33 (29%) in optB88-vdW and 0.29 (25%) in RPBE. In rev-vdW-DF2, all of them were too strong. RPBE's error is mostly that of NH₃ and two alkanes, which it binds too weakly or not at all. In rev-vdW-DF2, 7 differences between them of over 0.2 eV (0.61 on average) were 25% off, and 100% had the right sign. So rev-vdW-DF2 missed our pass mark (0.2 eV and 25%, with differences under 50% off and 85% right in sign). Trends between faces are barely tested. No measured case had a halogen, a precursor or a large ligand, or was on Mo or a compound."], "members": [{"member": "Al₃Sc(111)", "rev-vdW-DF2": 0.32, "r²SCAN+rVV10": 0.22, "optB88-vdW": 0.2, "RPBE": 0.33}, {"member": "C54-TiSi₂(131)", "rev-vdW-DF2": 0.05, "r²SCAN+rVV10": -0.07, "optB88-vdW": -0.06, "RPBE": -0.01}, {"member": "Co(0001)", "rev-vdW-DF2": 0.31, "r²SCAN+rVV10": 0.77, "optB88-vdW": 0.26, "RPBE": 0.36}, {"member": "CsCl-type RuSi(110)", "rev-vdW-DF2": 0.01, "r²SCAN+rVV10": 0.0, "optB88-vdW": 0.04, "RPBE": 0.13}, {"member": "Cu(111)", "rev-vdW-DF2": 1.33, "r²SCAN+rVV10": 1.34, "optB88-vdW": 1.3, "RPBE": 1.26}, {"member": "Ir(111)", "rev-vdW-DF2": -0.63, "r²SCAN+rVV10": -0.77, "optB88-vdW": -0.58, "RPBE": -0.63}, {"member": "NiSi(010)", "rev-vdW-DF2": 0.06, "r²SCAN+rVV10": 0.0, "optB88-vdW": 0.04, "RPBE": 0.05}, {"member": "Ni₂Al₃(10-11)", "rev-vdW-DF2": -0.76, "r²SCAN+rVV10": -0.97, "optB88-vdW": -0.8, "RPBE": -0.77}, {"member": "Pt(111)", "rev-vdW-DF2": -0.59, "r²SCAN+rVV10": -0.78, "optB88-vdW": -0.55, "RPBE": -0.59}, {"member": "RhAl(110)", "rev-vdW-DF2": 1.12, "r²SCAN+rVV10": 1.21, "optB88-vdW": 1.01, "RPBE": 1.23}, {"member": "Ru(0001)", "rev-vdW-DF2": -0.5, "r²SCAN+rVV10": -0.6, "optB88-vdW": -0.54, "RPBE": -0.48}, {"member": "RuAl(110)", "rev-vdW-DF2": -0.42, "r²SCAN+rVV10": -0.57, "optB88-vdW": -0.36, "RPBE": -0.4}, {"member": "TiN(100)", "rev-vdW-DF2": 1.54, "r²SCAN+rVV10": 1.63, "optB88-vdW": 1.7, "RPBE": 1.89}, {"member": "tetragonal MoSi₂(110)", "rev-vdW-DF2": -0.84, "r²SCAN+rVV10": -1.05, "optB88-vdW": -0.87, "RPBE": -0.81}, {"member": "θ-CuAl₂(001)", "rev-vdW-DF2": 0.12, "r²SCAN+rVV10": 0.0, "optB88-vdW": 0.07, "RPBE": 0.05}], "agreement": {"margin": 0.05, "all methods but RPBE": {"on_each_member's_sign": {"agree": 11, "disagree": 0, "too_close_to_tell": 4}, "on_each_pair's_order": {"agree": 95, "disagree": 0, "too_close_to_tell": 10}}, "all methods": {"on_each_member's_sign": {"agree": 11, "disagree": 0, "too_close_to_tell": 4}, "on_each_pair's_order": {"agree": 93, "disagree": 1, "too_close_to_tell": 11}}, "r²SCAN+rVV10 against rev-vdW-DF2": {"on_each_member's_sign": {"agree": 11, "disagree": 0, "too_close_to_tell": 4}, "on_each_pair's_order": {"agree": 97, "disagree": 0, "too_close_to_tell": 8}, "mean_difference": -0.0507, "mean_absolute_difference_as_percent_of_the_mean_size": 24.0, "mean_absolute_difference_in_changes_between_members_as_percent_of_their_mean_size": 20.1}, "optB88-vdW against rev-vdW-DF2": {"on_each_member's_sign": {"agree": 12, "disagree": 0, "too_close_to_tell": 3}, "on_each_pair's_order": {"agree": 96, "disagree": 0, "too_close_to_tell": 9}, "mean_difference": -0.0173, "mean_absolute_difference_as_percent_of_the_mean_size": 10.9, "mean_absolute_difference_in_changes_between_members_as_percent_of_their_mean_size": 9.8}, "RPBE against rev-vdW-DF2": {"on_each_member's_sign": {"agree": 11, "disagree": 0, "too_close_to_tell": 4}, "on_each_pair's_order": {"agree": 96, "disagree": 1, "too_close_to_tell": 8}, "mean_difference": 0.0327, "mean_absolute_difference_as_percent_of_the_mean_size": 10.8, "mean_absolute_difference_in_changes_between_members_as_percent_of_their_mean_size": 11.8}}}, {"quantity": "the barrier, as the rise from the reactants to the highest of them, the top and the products, in eV", "methods_and_checks": ["Plane-wave PAW DFT. rev-vdW-DF2 made the structures and vibrations, from starts that learned potentials proposed, and r²SCAN+rVV10, optB88-vdW and RPBE are single points on those structures. optB88-vdW is close kin to rev-vdW-DF2, so their agreement shows little, and RPBE has no dispersion, so it binds large fragments too weakly. A star marks what is adsorbed. Each fragment is alone in its cell on a clean face, where a film that grows is crowded and rough. Energies are electronic, with no zero-point energy unless they say so. Against 15 barriers of small molecules on Ru, Rh, Ir and NiAl, derived from measurements (three are those of functionals that match molecular beams, one of them RPBE), the mean absolute error was 0.41 eV (46% of the mean size) in rev-vdW-DF2, 0.50 (55%) in r²SCAN+rVV10, 0.35 (39%) in optB88-vdW and 0.16 (18%) in RPBE. On average rev-vdW-DF2 put the 7 from the gas 0.56 eV (77%) too low, the 5 splittings on the surface 0.29 eV (31%) too low and the 3 recombinations 0.28 eV (22%) too high. In rev-vdW-DF2, 29 differences between them of over 0.2 eV (0.87 on average) were 58% off, and 86% had the right sign. So rev-vdW-DF2 missed our pass mark (0.2 eV and 25%, with differences under 50% off and 85% right in sign). RPBE met it. Trends between faces are barely tested. No measured case had a halogen, a precursor or a large ligand, or was on Mo or a silicide."], "members": [{"member": "Al₃Sc(111)", "rev-vdW-DF2": 0.97, "r²SCAN+rVV10": 1.0, "optB88-vdW": 0.9, "RPBE": 1.0}, {"member": "C54-TiSi₂(131)", "rev-vdW-DF2": 1.12, "r²SCAN+rVV10": 1.25, "optB88-vdW": 1.1, "RPBE": 1.05}, {"member": "Co(0001)", "rev-vdW-DF2": 1.04, "r²SCAN+rVV10": 1.34, "optB88-vdW": 1.03, "RPBE": 1.09}, {"member": "CsCl-type RuSi(110)", "rev-vdW-DF2": 0.88, "r²SCAN+rVV10": 0.92, "optB88-vdW": 0.92, "RPBE": 0.95}, {"member": "Cu(111)", "rev-vdW-DF2": 1.62, "r²SCAN+rVV10": 1.64, "optB88-vdW": 1.62, "RPBE": 1.66}, {"member": "Ir(111)", "note": "The C–C distance is already 2.08 Å in the minimum before this saddle, which is past what counts as a bond.", "rev-vdW-DF2": 0.81, "r²SCAN+rVV10": 0.75, "optB88-vdW": 0.85, "RPBE": 0.81}, {"member": "NiSi(010)", "rev-vdW-DF2": 1.7, "r²SCAN+rVV10": 1.89, "optB88-vdW": 1.73, "RPBE": 1.66}, {"member": "Ni₂Al₃(10-11)", "rev-vdW-DF2": 1.96, "r²SCAN+rVV10": 2.04, "optB88-vdW": 2.0, "RPBE": 2.02}, {"member": "Pt(111)", "note": "On the lowest proposed path DFT found no saddle, and its start relaxed straight to the products. ", "rev-vdW-DF2": 1.08, "r²SCAN+rVV10": 1.01, "optB88-vdW": 1.13, "RPBE": 1.13}, {"member": "RhAl(110)", "rev-vdW-DF2": 1.76, "r²SCAN+rVV10": 1.89, "optB88-vdW": 1.75, "RPBE": 1.81}, {"member": "Ru(0001)", "rev-vdW-DF2": 0.78, "r²SCAN+rVV10": 0.8, "optB88-vdW": 0.76, "RPBE": 0.77}, {"member": "RuAl(110)", "rev-vdW-DF2": 0.94, "r²SCAN+rVV10": 0.91, "optB88-vdW": 0.91, "RPBE": 0.99}, {"member": "TiN(100)", "rev-vdW-DF2": 1.9, "r²SCAN+rVV10": 2.1, "optB88-vdW": 2.11, "RPBE": 2.3}, {"member": "tetragonal MoSi₂(110)", "rev-vdW-DF2": 1.42, "r²SCAN+rVV10": 1.49, "optB88-vdW": 1.37, "RPBE": 1.23}, {"member": "θ-CuAl₂(001)", "rev-vdW-DF2": 1.81, "r²SCAN+rVV10": 1.93, "optB88-vdW": 1.77, "RPBE": 1.73}], "agreement": {"margin": 0.05, "all methods but RPBE": {"on_each_member's_sign": {"agree": 15, "disagree": 0}, "on_each_pair's_order": {"agree": 92, "disagree": 3, "too_close_to_tell": 10}}, "all methods": {"on_each_member's_sign": {"agree": 15, "disagree": 0}, "on_each_pair's_order": {"agree": 90, "disagree": 4, "too_close_to_tell": 11}}, "r²SCAN+rVV10 against rev-vdW-DF2": {"on_each_member's_sign": {"agree": 15, "disagree": 0}, "on_each_pair's_order": {"agree": 94, "disagree": 2, "too_close_to_tell": 9}, "mean_difference": 0.078, "mean_absolute_difference_as_percent_of_the_mean_size": 7.5, "mean_absolute_difference_in_changes_between_members_as_percent_of_their_mean_size": 23.6}, "optB88-vdW against rev-vdW-DF2": {"on_each_member's_sign": {"agree": 15, "disagree": 0}, "on_each_pair's_order": {"agree": 94, "disagree": 1, "too_close_to_tell": 10}, "mean_difference": 0.0107, "mean_absolute_difference_as_percent_of_the_mean_size": 3.3, "mean_absolute_difference_in_changes_between_members_as_percent_of_their_mean_size": 13.4}, "RPBE against rev-vdW-DF2": {"on_each_member's_sign": {"agree": 15, "disagree": 0}, "on_each_pair's_order": {"agree": 94, "disagree": 1, "too_close_to_tell": 10}, "mean_difference": 0.0273, "mean_absolute_difference_as_percent_of_the_mean_size": 6.0, "mean_absolute_difference_in_changes_between_members_as_percent_of_their_mean_size": 24.0}}}]}